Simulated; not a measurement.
{"formula": "Co4Nb2O9", "space_group": "P-3c1", "property": "relaxed structure and ground state", "method": {"name": "r²SCAN+rVV10", "program": "dft", "in_general": "The crystal is relaxed with density functional theory in a plane-wave PAW code, using r²SCAN+rVV10, with spin. That is r²SCAN, a meta-GGA functional, with the nonlocal rVV10 term for dispersion forces. DFT starts from a learned potential's guess (PET-MAD or PET-OMat) where that lies near the starting structure, and from the starting structure too where the guess goes far. A few collinear magnetic orders are tried wherever a moment survives, and the relaxation keeps the starting symmetry unless such an order lowers it. All this is at 0 K, for perfectly ordered crystals, without zero-point energy, spin–orbit coupling or a Hubbard U."}, "values": {"volume_Å3_per_atom": 10.65, "density_g_per_cm3": 5.88, "formation_energy_eV_per_atom": -1.994, "cohesive_energy_eV_per_atom": 5.94, "band_gap_eV": 1.0, "least_direct_gap_eV": 1.02, "magnetic_order": "antiferromagnetic", "net_spin_moment_μB_per_formula_unit": 0.0, "largest_atomic_spin_moment_μB": 2.52}, "structure": {"cell": {"a": 5.123, "c": 14.053}, "sites": [["Co", "4d", "1/3", "2/3", 0.015], ["Co", "4d", "1/3", "2/3", 0.3083], ["Nb", "4c", 0, 0, 0.1419], ["O", "6f", 0.2923, 0, 0.25], ["O", "12g", 0.0216, 0.3449, 0.9165]], "relaxed_in": "r²SCAN+rVV10", "starting_structure": "a measured one from the Crystallography Open Database", "before_relaxation": {"space_group": "P-3c1", "cell": {"a": 5.174, "c": 14.146}, "sites": [["Co", "4d", "1/3", "2/3", 0.0138], ["Co", "4d", "1/3", "2/3", 0.307], ["Nb", "4c", 0, 0, 0.1422], ["O", "6f", 0.2876, 0, 0.25], ["O", "12g", 0.0235, 0.3414, 0.9153]]}}, "measured": ["Measured at 297 K: a = 5.174 Å and c = 14.146 Å (Acta Crystallographica E, 2006; COD 2208889). The relaxed volume is 2.6% smaller. In the measured cell, the relaxed fractional coordinates put every atom within 0.03 Å of its measured place."], "notes_on_the_results": {"notes": ["Relaxed Co₄Nb₂O₉: space group P-3c1, 30 atoms in the primitive cell, 10.65 Å³ per atom, 5.88 g/cm³", "Neighbours: Co1 has 6 O (3 at 2.03 and 3 at 2.13 Å) [CoO₆ octahedron, angles 82 to 99°]. Co2 has 6 O (3 at 2.00 and 3 at 2.22 Å) [CoO₆ octahedron, uneven bonds, angles 78 to 104°]. Nb has 6 O (3 at 1.90 and 3 at 2.13 Å) [NbO₆ octahedron, uneven bonds, angles 75 to 103°]. O1 has 2 Co at 2.00 Å and 2 Nb at 2.13 Å. O2 has 1 Nb at 1.90 Å and 3 Co (1 at 2.03, 1 at 2.13 and 1 at 2.22 Å). The shortest Co–Co distance is 2.90 Å, Nb–Nb 3.04 Å and Co–Nb 3.04 Å.", "Formation energy: −1.994 eV per atom, from ferromagnetic fcc Co (space group Fm-3m, lower in r²SCAN+rVV10 than its usual form), bcc Nb (space group Im-3m) and O₂ molecules.", "Magnetism: undecided, since the lowest states are too close to rank with confidence. One has a net moment of 3.0 μB per formula unit, and the results here are for another, which is antiferromagnetic, with no net moment. Spins are parallel out to 2.90 Å, and opposed in 1/3 of the Co1–Co1 pairs at 2.99 Å and in 1/3 of the Co2–Co2 pairs at 3.38 Å. The spins form (100) layers 1.5 to 3.0 Å apart, two up and two down. The moments within atomic spheres, whose radii are about 0.4 of each atom's shortest bond and so grow with it, are Co1 ±2.52; Co2 ±2.49; O1 ±0.10 and 0.00; O2 ±0.10 and ±0.02 μB.", "This is the lowest state found from 54 collinear starts. On the structure relaxed from parallel spins, rougher runs with fewer k-points give the states these energies in meV per Co, by the share of pairs that are opposed: none of Co1–Co2 at 2.91 Å, none of Co1–Co1 at 2.99 Å, all of Co2–Co2 at 3.38 Å, none of Co1–Co2 at 3.86 Å and none of Co1–Co1 at 5.94 Å, −2.7; this order (none of Co1–Co2 at 2.91 Å, 1/3 of Co1–Co1 at 2.99 Å, 1/3 of Co2–Co2 at 3.38 Å, 1/3 of Co1–Co2 at 3.86 Å and all of Co1–Co1 at 5.94 Å), −2.2; none of Co1–Co2 at 2.91 Å, 1/3 of Co1–Co1 at 2.99 Å, 1/3 of Co2–Co2 at 3.38 Å, 1/3 of Co1–Co2 at 3.86 Å and 2/3 of Co1–Co1 at 5.94 Å, −1.5; parallel, 0; all of Co1–Co2 at 2.91 Å, none of Co1–Co1 at 2.99 Å, all of Co2–Co2 at 3.38 Å, all of Co1–Co2 at 3.86 Å and none of Co1–Co1 at 5.94 Å, +2.2. With each relaxed and with the full k-points, this state lies 3.8 meV per Co below parallel spins. The order that is lowest in the list ends 1.2 meV per Co above this one. In the rougher runs, an opposed order at +1.1 meV per Co has a gap in r²SCAN+rVV10 that is 0.36 eV wider than parallel spins'. The list leaves out further states, from −1.0 up.", "This order strains the crystal by up to 1.3% and shifts atoms by up to 0.04 Å, which is averaged out in the structure above. Before that averaging, Co2 has 6 O at 1.98 to 2.28 Å.", "Band gap (r²SCAN+rVV10): 1.00 eV, indirect. The least direct gap is 1.02 eV. That is in the zone of the magnetic cell, which is twice as large as the crystal's primitive cell and folds its bands."]}, "run_times": {"this_calculation": ["The learned potential PET-OMat, first guess at the structure, which DFT may not use (30 atoms): 7 s on 4 vCPUs (Intel Xeon).", "r²SCAN+rVV10 single point, 55 runs (spin-polarised): from 6 s (30 atoms, 50 k-points, light settings) to 1.8 min (120 atoms, 24 k-points, light settings) on 16 vCPUs, summing to 19 min.", "r²SCAN+rVV10 single point (30 atoms, 50 k-points, light settings): 11 s on 4 vCPUs (AMD EPYC).", "r²SCAN+rVV10 relaxation, 2 runs (spin-polarised, 7 steps): 25 s (30 atoms, 72 k-points) and 79 s (60 atoms, 30 k-points) on 16 vCPUs.", "r²SCAN+rVV10 single point, 6 runs (30 atoms, 50 k-points, spin-polarised, light settings): 28 to 76 s each on 16 vCPUs, summing to 4.5 min.", "r²SCAN+rVV10 single point with band energies, 2 runs (60 atoms, 72 k-points, spin-polarised): 59 s (bands at 20 k-points) and 2.4 min (bands at 85 k-points) on 16 vCPUs (AMD EPYC).", "Together these used 7.6 vCPU-hours."]}}